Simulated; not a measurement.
{"formula": "SrV2O6", "space_group": "Pnma", "property": "lattice thermal conductivity", "of": {"temperature_K": 300}, "method": {"name": "the phonons' Boltzmann equation with three-phonon, four-phonon and isotope scattering, and wave-like tunnelling between branches, on forces from r²SCAN", "program": "The DFT code, phono3py 4.13 and FourPhonon 1.3, with our own scripts for the force constants", "known_error": "In our test of r²SCAN near 300 K on 44 crystals that are bonded in three dimensions, it lay typically 13% above single crystals' measured values and 50% above polycrystals', and one in ten was off by a factor of 2."}, "notes": ["The conductivity is a mean over directions, for the perfect lattice as it is at 0 K, whether or not that survives to this temperature.", "The force constants were fitted to the forces in 40 randomly displaced supercells, with Born charges found by perturbation theory with r²SCAN.", "The strongest bonds set the cubic forces' share, which says little of a loosely held atom.", "The carriers' medians are weighted by the heat that each mode carries, and that of the free path needn't be the product of the other two. These medians follow whichever modes still carry the heat, so more scattering can raise them.", "The carriers' speed along a direction is only its part that way, and the figures that name no direction are of the mean.", "Branches are counted from the lowest at each wavevector.", "The phonons' mesh has 165 wavevectors, and a listed mode's share of the heat is that of all its equivalent wavevectors together. The modes nearest Γ also stand for the longer waves that the mesh misses, so their shares, and those of the lowest frequencies, depend on the mesh.", "Tunnelling between branches is in the conductivity, and is left out of the shares of the heat and of the medians.", "The grains' walls are taken to scatter every phonon. The values by axis within one grain have the bulk crystal's tunnelling.", "An element's sites are numbered in the order in which the structure lists them.", "Wavevectors q are in the reciprocal axes of the conventional cell.", "The remaining notes are on the crystal's structure and ground state.", "In our tests on thirteen oxides of pentavalent V, the gap in r²SCAN was from 13% narrower than the measured one to 30% wider, and more often wider."], "values": {"conductivity_W_per_m_K": 3.5, "conductivity_by_axis_W_per_m_K": {"a": 2.3, "b": 6.6, "c": 1.7}, "isotopically_pure_conductivity_W_per_m_K": 3.5, "conductivity_in_100_nm_grains_W_per_m_K": 2.9, "conductivity_by_axis_within_one_100_nm_grain_W_per_m_K": {"a": 1.7, "b": 5.7, "c": 1.4}, "frequency_below_which_heat_is_carried_in_100_nm_grains_cm-1": {"50%": 86, "90%": 508}, "percent_of_heat_by_the_lowest_three_branches_in_100_nm_grains": 35, "lattice_thermal_diffusivity_mm2_per_s": 1.4, "isochoric_heat_capacity_MJ_per_m3_K": 2.45, "heat_carriers": {"median_free_path_nm": 12, "median_speed_km_per_s": 2.7, "median_lifetime_ps": 4.7, "percent_of_heat_capacity_that_carries_half_the_heat": 1.5}, "heat_carriers_along_the_best_direction": {"median_speed_km_per_s": 2.3, "median_lifetime_ps": 3.1, "percent_of_heat_capacity_that_carries_half_the_heat": 2.4}, "heat_carriers_along_the_worst_direction": {"median_speed_km_per_s": 1.9, "median_lifetime_ps": 6.8, "percent_of_heat_capacity_that_carries_half_the_heat": 0.35}, "frequency_below_which_heat_is_carried_cm-1": {"50%": 72, "90%": 380}, "percent_of_heat_by_frequency_cm-1": {"0 to 100": 63, "100 to 200": 19, "200 to 300": 2, "300 to 400": 7, "400 to 500": 1, "500 to 600": 3, "600 to 700": 3, "over 700": 2}, "percent_of_heat_by_branch": {"1": 15, "2": 20, "3": 9, "4": 4, "5": 5, "6": 3, "7 to 108": 43}, "modes_that_carry_the_most_heat": [{"branch": 5, "at": "q = (1/5, 1/11, 0)", "equivalent_wavevectors": 4, "frequency_cm-1": 71, "speed_km_per_s": 5.8, "lifetime_ps": 8.3, "percent_of_heat": 3.1}, {"branch": 3, "at": "q = (1/5, 0, 0)", "equivalent_wavevectors": 2, "frequency_cm-1": 37, "speed_km_per_s": 5.1, "lifetime_ps": 22, "percent_of_heat": 3.1}, {"branch": 2, "at": "q = (0, 1/11, 0)", "equivalent_wavevectors": 2, "frequency_cm-1": 31, "speed_km_per_s": 3.8, "lifetime_ps": 29, "percent_of_heat": 3.0}, {"branch": 2, "at": "q = (1/5, 0, 0)", "equivalent_wavevectors": 2, "frequency_cm-1": 25, "speed_km_per_s": 3.6, "lifetime_ps": 42, "percent_of_heat": 2.9}, {"branch": 2, "at": "q = (1/5, 1/11, 0)", "equivalent_wavevectors": 4, "frequency_cm-1": 36, "speed_km_per_s": 3.1, "lifetime_ps": 22, "percent_of_heat": 2.6}, {"branch": 7, "at": "q = (1/5, 1/11, 1/3)", "equivalent_wavevectors": 8, "frequency_cm-1": 82, "speed_km_per_s": 4.7, "lifetime_ps": 4.6, "percent_of_heat": 2.1}, {"branch": 1, "at": "q = (1/5, 1/11, 1/3)", "equivalent_wavevectors": 8, "frequency_cm-1": 40, "speed_km_per_s": 3.0, "lifetime_ps": 10, "percent_of_heat": 1.9}, {"branch": 2, "at": "q = (0, 0, 1/3)", "equivalent_wavevectors": 2, "frequency_cm-1": 32, "speed_km_per_s": 3.5, "lifetime_ps": 18, "percent_of_heat": 1.8}], "heat_capacity_weighted_anharmonic_linewidth_percent_of_frequency": 2.3, "cubic_forces_at_classical_thermal_displacements_percent_of_harmonic": 15, "four_phonon_percent_of_heat_carrying_phonons_scattering": 7, "tunnelling_percent_of_conductivity": 13}, "structure": {"cell": {"a": 9.688, "b": 3.645, "c": 12.72}, "sites": [["Sr", "4c", 0.1338, 0.25, 0.1175], ["V", "4c", 0.0025, 0.25, 0.6327], ["V", "4c", 0.2427, 0.25, 0.4065], ["O", "4c", 0.0336, 0.25, 0.4036], ["O", "4c", 0.171, 0.25, 0.6082], ["O", "4c", 0.2818, 0.25, 0.284], ["O", "4c", 0.308, 0.25, 0.9306], ["O", "4c", 0.3927, 0.25, 0.4749], ["O", "4c", 0.4744, 0.25, 0.7399]], "relaxed_in": "r²SCAN", "starting_structure": "a measured one from the Crystallography Open Database"}, "ground_state": {"method": "r²SCAN", "program": "dft", "energy_above_hull_meV_per_atom": 0, "magnetic_order": "none"}, "notes_on_the_results": {"notes": ["The conductivity would be 7% higher without four-phonon scattering, and 1% lower in the relaxation-time approximation.", "Our own correction for the longest sound waves, which phono3py's mesh samples poorly, gives 12% of the conductivity.", "Tunnelling isn't calculated again for the mean values without four-phonon scattering, with one isotope of each element and in grains, but is held at 0.45 W/(m K).", "By the fitted force constants, the lowest optical mode at Γ is 57 cm⁻¹, moving the atoms mostly along c, with 38% of its kinetic energy on V (20% on V1 and 18% on V2), 35% on Sr and 28% on O; and the lowest mode of the waves that double the cell, at q = (0, 0, 1/2), is 35 cm⁻¹, moving the atoms mostly along a, with 35% of its kinetic energy on V (19% on V1 and 16% on V2), 33% on O and 32% on Sr. Under 40 cm⁻¹ the fit can be off by tens of cm⁻¹, and can hide a weak instability.", "A separate calculation of its harmonic spectrum, by frozen waves, found no imaginary mode at its own wavevectors."]}, "run_times": {"this_property": ["Drawing of randomly displaced supercells: 3 s on 4 vCPUs (AMD EPYC).", "r²SCAN single point, 44 runs: from 13 s (180 atoms, 1 k-point) to 43 s (180 atoms, 4 k-points) on 16 vCPUs (AMD EPYC), summing to 17 min.", "r²SCAN DFPT permittivity and Born charges with their ground state (36 atoms, 20 k-points, further k-points of its own for the field's response): 26 s on 16 vCPUs (AMD EPYC).", "phono3py and FourPhonon, phonon Boltzmann transport with three-phonon scattering and randomly sampled four-phonon processes, after a fit of force constants to given forces (36 atoms, 165 three-phonon q-points): 7.4 min on 16 vCPUs (AMD EPYC).", "Together these used 6.6 vCPU-hours."]}}